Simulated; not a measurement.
{"formula": "CrB4", "space_group": "Immm", "property": "Seebeck coefficient against doping and temperature", "of": {"carriers": "electrons"}, "method": {"name": "Boltzmann equation at a constant relaxation time, on r²SCAN's bands with spin–orbit coupling", "program": "The DFT code and BoltzTraP2 26.3.1", "known_error": "In our tests on six undoped semimetals at 300 K, it had the wrong sign in four, and missed the measured coefficients by 9 to 177 μV/K. In later tests with the DFT code on ScAs and WSi₂, whose bands overlap by over 1 eV, it had the right signs, and missed their small coefficients by up to 7 μV/K. Our only test on a doped crystal whose bands overlap by over 0.1 eV in r²SCAN was Cu₃SbSe₄, which is really a semiconductor, and there it missed measured coefficients by up to 340 μV/K."}, "notes": ["BoltzTraP2 interpolated the bands from 722 k-points that symmetry leaves distinct, and misses further points near the edges by about 13 meV.", "Each mass is that of one parabolic band with as many electrons and the same conductivity or Seebeck coefficient. Those are of the electrons alone, and count the undoped crystal's own among them.", "The values without an axis are for grains of all orientations side by side.", "While one sign of carrier conducts, the coefficient depends on how the relaxation time changes with energy, and not on its length. The second set of values has scattering in proportion to the density of states, which in doped crystals missed measurements by more, nearly always falling short, and sometimes had the wrong sign. Among undoped semimetals it had the measured sign in CoSi, NbP, NbAs, TaAs and ScAs, but on r²SCAN's bands not in Fe₂VAl.", "Doping only moves the Fermi level in the static crystal's bands, which is crude at 10²¹ per cm³. Phonon drag and polarons are left out, and whether the crystal can be so doped or so heated isn't calculated.", "The remaining notes are on the crystal's structure and ground state.", "A real form can lie above another if it is made at high pressure or temperature. DFT can also misrank two forms, as r²SCAN puts rutile above anatase, and hcp Co above bcc.", "r²SCAN puts the magnetic metals Cr, Fe and Co too low in energy beside many of their compounds, so one that has been made can seem unstable, most of all where that element is among its competing phases."], "caution": "Some of these results are doubtful; see the notes after them.", "values": {"seebeck_coefficient_microvolt_per_K": null}, "structure": {"cell": {"a": 2.85, "b": 4.731, "c": 5.46}, "sites": [["Cr", "2a", 0, 0, 0], ["B", "8l", 0, 0.1961, 0.3422]], "relaxed_in": "r²SCAN", "starting_structure": "a calculated one from the Materials Project"}, "ground_state": {"method": "r²SCAN", "program": "dft", "energy_above_hull_meV_per_atom": 9, "magnetic_order": "none"}, "notes_on_the_results": {"notes": ["The interpolation misses further points near the edges by about 13 meV, which is more than our check allows. So the figures are only a guide, and aren't counted as this crystal's values.", "The undoped crystal's own electrons and holes change the coefficient by 10 μV/K or more up to 10²¹ per cm³ at 300 K, up to 10²¹ at 600 K and up to 10²¹ at 900 K, and the second set's often at heavier doping and lower temperature too. Those values hang on the overlap, and on giving electrons and holes the same relaxation time. r²SCAN can close a real gap.", "The bands have an overlap of 0.56 eV, against an overlap of 0.60 eV without spin–orbit coupling. A narrow gap or an overlap can change much with the method, and these results with it.", "Within 0.3 eV of their bottom, the conduction bands have minima at a point near k = (0, 0.84, 0.01) (2 valleys). Here k is in the reciprocal axes of the conventional cell. Valleys with a barrier of under 15 meV between them count as one.", "If the real crystal has a gap, even HSE06 may leave it too narrow or closed, since the structure was relaxed without one, which can move the bonds that set it.", "The undoped values hang on the overlap, and the coefficient above all on the assumption that electrons and holes have the same relaxation time.", "The highest power factor is sought among the dopings of 10¹⁷ to 10²¹ per cm³ that give the coefficient the carriers' own sign, and leave the Fermi level within 0.5 eV of the overlap. At 300, 600 and 900 K it is still rising at one of those limits. At 300, 600 and 900 K its coefficient is under 100 μV/K in size, so the carriers' own conduction of heat would leave a poor thermoelectric.", "The remaining notes are on the crystal's structure and ground state.", "The crystal lies 9 meV per atom above another structure of this formula, one from the Materials Project in space group Pnnm."]}, "run_times": {"this_property": ["r²SCAN+SOC single point with band energies, 3 runs (5 atoms, 1,440 k-points): from 8 s (bands at 200 k-points) to 9 s (bands at 261 k-points) on 16 vCPUs (AMD EPYC), summing to 25 s.", "BoltzTraP2, band interpolation and Boltzmann transport (5 atoms, 5 bands, 722 irreducible k-points): 15 s on 4 vCPUs (AMD EPYC).", "BoltzTraP2, band interpolation and search for valleys (5 atoms, 5 bands, 722 irreducible k-points): 13 s on 4 vCPUs (AMD EPYC).", "Together these used 8.5 vCPU-minutes."]}}